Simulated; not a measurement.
{"formula": "CuCr4RhSe8", "space_group": "F-43m", "property": "Bader charges", "method": {"name": "r²SCAN, with Bader's analysis of the density", "program": "our DFT code", "known_error": "In our tests on over 100 crystals, our DFT code's and VASP's mean charges of an element differed by 0.01 e in the median, and by about 0.3 e at most, in perchlorates, where our DFT code's match a calculation with all the electrons."}, "notes": ["Sites are numbered by element in the order of the structure's list, and are given only where an element's atoms differ by 0.05 e or more.", "A Bader charge is not an oxidation state: in a salt it's usually smaller, and in an alloy it also counts how the atoms share the space.", "Our own script averages the atoms' charges, and gives any maximum of the density on a bond between two like atoms of a non-metal or metalloid to those atoms.", "Electrons between the atoms, as in an electride, count as an atom's unless the density has a maximum there.", "The remaining notes are on the crystal's structure and ground state.", "Without a U, r²SCAN can turn an insulating sulfide or selenide with moments into a metal, as r²SCAN did GaV₄S₈ in our tests, though most such metals had no gap in HSE06 either.", "r²SCAN can give a metal moments that are too large, or that the real one lacks, and can choose the wrong order."], "caution": "The crystal's structure or ground state is in some doubt; see the notes after the results.", "values": {"mean_charges_e": {"Cu": 0.49, "Cr": 1.23, "Rh": 0.33, "Se": -0.72}, "charges_of_unlike_sites_e": {"Se1": -0.67, "Se2": -0.77}, "mean_basin_volumes_Å3": {"Cu": 15.1, "Cr": 10.6, "Rh": 20.9, "Se": 25.6}}, "structure": {"cell": {"a": 10.428}, "sites": [["Cu", "4a", 0, 0, 0], ["Cr", "16e", 0.6271, 0.6271, 0.6271], ["Rh", "4c", 0.25, 0.25, 0.25], ["Se", "16e", 0.3842, 0.3842, 0.3842], ["Se", "16e", 0.8675, 0.8675, 0.8675]], "relaxed_in": "r²SCAN", "starting_structure": "a calculated one from the Open Quantum Materials Database"}, "ground_state": {"method": "r²SCAN", "program": "our DFT code", "energy_above_hull_meV_per_atom": 62, "magnetic_order": "ferrimagnetic", "kind_of_order_is_decided_in_this_method": null}, "notes_on_the_results": {"notes": ["The remaining notes are on the crystal's structure and ground state.", "The ground state leaves out spin–orbit coupling, which is strong on Rh, and can change or remove the moments, and with them the order and any gap.", "An antiferromagnet with a longer period may be lower."]}, "run_times": {"this_property": ["Our DFT code, r²SCAN single point with Bader charges (14 atoms, 7×7×7 k-mesh, spin-polarised): 2.5 min on 4 vCPUs (Intel Xeon)."]}}